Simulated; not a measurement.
{"formula": "C10H13N3O3", "space_group": "P2_1", "property": "Bader charges", "method": {"name": "r²SCAN+rVV10, with Bader's analysis of the density", "program": "our DFT code", "known_error": "In our tests on over 100 crystals, our DFT code's and VASP's mean charges of an element differed by 0.01 e in the median, and by about 0.3 e at most, in perchlorates, where our DFT code's match a calculation with all the electrons."}, "notes": ["Sites are numbered by element in the order of the structure's list, and are given only where an element's atoms differ by 0.05 e or more.", "A Bader charge is not an oxidation state: in a salt it's usually smaller, and in an alloy it also counts how the atoms share the space.", "Our own script averages the atoms' charges, and gives any maximum of the density on a bond between two like atoms of a non-metal or metalloid to those atoms."], "caution": "The crystal's structure or ground state is in some doubt; see the notes after the results.", "structure": {"cell": {"a": 4.757, "b": 12.32, "c": 8.478, "beta": 96.3}, "sites": [["C", "2a", 0.0435, 0, 0.1782], ["C", "2a", 0.0404, 0.056, 0.035], ["C", "2a", 0.0489, 0.1447, 0.7011], ["C", "2a", 0.1553, 0.2077, 0.5679], ["C", "2a", 0.224, 0.9118, 0.2127], ["C", "2a", 0.2131, 0.0229, 0.9238], ["C", "2a", 0.2677, 0.2998, 0.1264], ["C", "2a", 0.3882, 0.8758, 0.0998], ["C", "2a", 0.3787, 0.9262, 0.9491], ["C", "2a", 0.4204, 0.8895, 0.6655], ["H", "2a", 0.0884, 0.6278, 0.9857], ["H", "2a", -0.0155, 0.2134, 0.4717], ["H", "2a", 0.1281, 0.2959, 0.2201], ["H", "2a", 0.1397, 0.318, 0.0151], ["H", "2a", 0.2271, 0.8698, 0.3248], ["H", "2a", 0.2103, 0.2903, 0.6077], ["H", "2a", 0.2019, 0.9165, 0.6479], ["H", "2a", 0.3421, 0.1705, 0.5265], ["H", "2a", 0.3687, 0.2205, 0.1187], ["H", "2a", 0.4302, 0.8073, 0.6182], ["H", "2a", 0.452, 0.092, 0.7606], ["H", "2a", 0.513, 0.8032, 0.1238], ["H", "2a", 0.5494, 0.9429, 0.5996], ["O", "2a", 0.1212, 0.4886, 0.578], ["O", "2a", 0.2008, 0.647, 0.2731], ["O", "2a", 0.2885, 0.616, 0.7387], ["N", "2a", 0.1319, 0.5368, 0.7069], ["N", "2a", 0.2506, 0.0874, 0.791], ["N", "2a", 0.4749, 0.3847, 0.1658]], "relaxed_in": "r²SCAN+rVV10", "starting_structure": "a measured one from the Crystallography Open Database"}, "values": {"mean_charges_e": {"C": 0.33, "H": 0.1, "O": -0.78, "N": -0.77}, "charges_of_unlike_sites_e": {"C1": 0.29, "C2": 0.03, "C3": 1.51, "C4": -0.06, "C5": 0.01, "C6": 0.42, "C7": 0.33, "C8": -0.02, "C9": 0.52, "C10": 0.31, "H1": 0.12, "H2": 0.06, "H3": 0.04, "H4": 0.04, "H5": 0.1, "H6": 0.06, "H7": 0.06, "H8": 0.06, "H9": 0.07, "H10": 0.05, "H11": 0.51, "H12": 0.07, "H13": 0.08, "O1": -0.53, "O2": -1.27, "O3": -0.54, "N1": 0.28, "N2": -1.35, "N3": -1.25}, "mean_basin_volumes_Å3": {"C": 9.0, "H": 5.8, "O": 16.7, "N": 10.5}}, "ground_state": {"method": "r²SCAN+rVV10", "program": "our DFT code", "energy_above_hull_meV_per_atom": 283, "magnetic_order": "none"}, "notes_on_the_results": {"notes": ["The remaining notes are on the crystal's structure and ground state.", "Its volume ends 9% smaller than in the measured structure from which it began. The calculation leaves out thermal and zero-point expansion.", "In our tests on crystals of molecules, so narrow a gap in r²SCAN+rVV10 was typically 25 to 40% narrower than HSE06's, which may itself be too narrow."]}, "run_times": {"this_property": ["Our DFT code, r²SCAN+rVV10 single point with Bader charges (58 atoms, 96 k-points): 33 s on 16 vCPUs (AMD EPYC)."]}}